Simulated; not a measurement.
{"formula": "Na2NpGeO6", "space_group": "P4_2/m", "property": "magnetic ground state among collinear orders", "method": {"name": "r²SCAN+U (U = 1 eV on Np)", "program": "dft", "known_error": "Our tests don't give its error for the magnetic order of a compound of Np or Pu, and it can choose the wrong order, or give one to a crystal that really has none."}, "notes": ["The moments are spins alone, and a site's is that within a sphere whose radius is about 0.4 of its atom's shortest bond.", "A label such as O1 counts that element's sites, in the structure's order.", "The values with spin–orbit coupling rest on a further run, with no atom moved and the spins started along c. All the others leave it out. A small change in an actinide's spin doesn't show that the coupling matters little.", "The moments on neptunium are the spins alone, without the orbital moment, which opposes the spin and is usually as large or larger. The real moments on neptunium, and their order, may be quite different, or they may vanish.", "With spin–orbit coupling a gap in r²SCAN+U is usually too narrow, so it needn't be nearer the real one than the gap without."], "caution": "Some of these results are doubtful; see the notes after them.", "structure": {"cell": {"a": 5.36, "c": 9.605}, "sites": [["Na", "2c", 0, 0.5, 0], ["Na", "2e", 0, 0, 0.25], ["Np", "2d", 0, 0.5, 0.5], ["Ge", "2f", 0.5, 0.5, 0.25], ["O", "4j", 0.2027, 0.158, 0], ["O", "8k", 0.2689, 0.3395, 0.3453]], "relaxed_in": "r²SCAN+U (U = 1 eV on Np)", "starting_structure": "a guess, made by putting other elements into another crystal's structure, and relaxing or resizing it with learned potentials"}, "values": {"magnetic_order": "ferromagnetic", "kind_of_order_is_decided_in_this_method": false, "net_moment_μB_per_formula_unit": 1.0, "magnetisation_T": 0.084, "site_moments_μB": {"Np": 0.85, "O1": -0.04}, "with_spin_orbit": {"sizes_of_spin_moments_μB": {"Np": 0.77}, "net_spin_moment_μB_per_formula_unit": 0.93}, "without_it_on_the_same_k_points": {"sizes_of_spin_moments_μB": {"Np": 0.85}, "net_spin_moment_μB_per_formula_unit": 1.0}, "list_of_orders": [{"order": "parallel spins", "energy_meV_per_magnetic_atom": 0}, {"order": "spins opposed in half of the Np–Np pairs at 5.36 Å and half at 6.12 Å", "energy_meV_per_magnetic_atom": 0.3}, {"order": "spins opposed in all of the Np–Np pairs at 5.36 Å and half at 6.12 Å", "energy_meV_per_magnetic_atom": 0.3}, {"order": "spins opposed in none of the Np–Np pairs at 5.36 Å and half at 6.12 Å", "energy_meV_per_magnetic_atom": 0.3}]}, "ground_state": {"method": "r²SCAN+U", "program": "dft", "energy_above_hull_meV_per_atom": 0}, "notes_on_the_results": {"notes": ["By their coarse meshes of k-points, the list's energies can be several meV off.", "The lowest orders that were compared lie within 1 meV per magnetic atom of each other, so in this method the crystal would order only below about 10 K, if at all, unless other pairs of spins couple more strongly.", "The magnetic order is undecided, since the lowest states are too close to rank with confidence. One of them has opposed spins and no net moment, and the values are for another.", "This is the lowest state found from six collinear starts. The list's distances and energies, per Np, are from rougher runs with fewer k-points, on the structure relaxed from parallel spins. With the full k-points, and relaxed only where that promised a gain, the best other state (spins opposed in all of the pairs at 5.36 Å and half at 6.12 Å) lies 0.3 meV per Np higher. The gap depends on the order: in r²SCAN+U and on the same k-points, another state, with opposed spins and no net moment, has a gap that is 0.06 eV wider. The list leaves out further states, from +0.5 up.", "The electrons with a U may settle in several states, and this is the lowest that a search found in this cell."]}}